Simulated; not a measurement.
{"formula": "Y2GeSe4", "space_group": "Fd-3m", "property": "Bader charges", "method": {"name": "r²SCAN+rVV10, with Bader's analysis of the density", "program": "our DFT code", "known_error": "In our tests on over 100 crystals, our DFT code's and VASP's mean charges of an element differed by 0.01 e in the median, and by about 0.3 e at most, in perchlorates, where our DFT code's match a calculation with all the electrons."}, "notes": ["A Bader charge is not an oxidation state: in a salt it's usually smaller, and in an alloy it also counts how the atoms share the space.", "Our own script averages the atoms' charges, and gives any maximum of the density on a bond between two like atoms of a non-metal or metalloid to those atoms.", "The remaining notes are on the crystal's structure and ground state.", "The gap in r²SCAN+rVV10 is typically 20 to 30% too narrow, by our tests."], "values": {"mean_charges_e": {"Y": 1.95, "Ge": 0.82, "Se": -1.18}, "mean_basin_volumes_Å3": {"Y": 15.2, "Ge": 23.2, "Se": 36.9}}, "structure": {"origin_choice": 2, "cell": {"a": 11.721}, "sites": [["Y", "16c", 0, 0, 0], ["Ge", "8b", 0.375, 0.375, 0.375], ["Se", "32e", 0.2434, 0.2434, 0.2434]], "relaxed_in": "r²SCAN+rVV10", "starting_structure": "a calculated one from the Open Quantum Materials Database"}, "ground_state": {"method": "r²SCAN+rVV10", "program": "our DFT code", "energy_above_hull_meV_per_atom": 92, "magnetic_order": "none"}, "run_times": {"this_property": ["Our DFT code, r²SCAN+rVV10 single point with Bader charges (14 atoms, 5×5×5 k-mesh): 32 s on 4 vCPUs (AMD EPYC)."]}}